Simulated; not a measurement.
{"formula": "SiAsTe3", "space_group": "R-3", "property": "surface energy and band edges", "of": {"face": "(0 0 0 1)", "termination": "3 Te, with Si at 0.71 Å beneath it as cut"}, "method": {"name": "r²SCAN+rVV10 on a slab, with HSE06 for the band edges that are marked so", "program": "dft", "known_error": "In our tests on ten faces, ionisation energies were on average 0.4 eV off in HSE06 and 0.8 in r²SCAN, and up to 1.1 and 1.7 too low (MgO), and seven faces' affinities 0.3 and 0.4 eV off on average, and up to 0.9 and 1.2; the surface energy is untested."}, "notes": ["Layers, chains or molecules can stay where the learned potential left them, with forces under the limit, so the outer atoms' moves are unsure.", "The cut breaks no bond between nearest neighbours.", "The slab is bare and stoichiometric. A learned potential (PET-OMat) chose its cut and starting positions, from which r²SCAN+rVV10 relaxed it, with its middle held. A reconstruction may have been missed.", "The remaining notes are on the crystal's structure and ground state.", "Without spin–orbit coupling, a narrow gap in r²SCAN+rVV10 of a compound of Sb, Te, Hg or Tl can be too wide as well as too narrow.", "With spin–orbit coupling a gap in r²SCAN+rVV10 is usually too narrow, so it needn't be nearer the real one than the gap without."], "values": {"surface_energy_J_per_m2": 0.16, "cleavage_energy_meV_per_A2": 19.4, "ionisation_energy_eV": 4.82, "electron_affinity_eV": 4.04, "ionisation_energy_hse06_eV": 4.95, "electron_affinity_hse06_eV": 3.92, "gap_at_face_eV": 0.78, "tensile_surface_stress_averaged_over_directions_N_per_m": 0.1, "outer_atoms_move_out_from_slab_middle_A": {"Te": 0.01}}, "structure": {"cell": {"a": 6.964, "c": 21.235}, "sites": [["Si", "6c", 0, 0, 0.0537], ["As", "6c", 0, 0, 0.3317], ["Te", "18f", 0.0026, 0.3488, 0.9127]], "relaxed_in": "r²SCAN+rVV10", "starting_structure": "a guess, made by putting other elements into another crystal's structure, and relaxing or resizing it with learned potentials", "slab": {"atoms": 30, "thickness_A": 21.2, "surface_cell": {"a": 6.96, "b": 6.96, "gamma": 120.0}}}, "ground_state": {"method": "r²SCAN+rVV10", "program": "dft", "energy_above_hull_meV_per_atom": 2, "magnetic_order": "none"}, "notes_on_the_results": {"notes": ["The values leave out spin–orbit coupling, which takes the crystal's gap from 0.78 to 0.67 eV, and can move both band edges."]}, "run_times": {"this_property": ["The learned potential PET-OMat, first guess at the structure, which DFT may not use (10 atoms): 15 s on 4 vCPUs (AMD EPYC).", "The learned potential PET-OMat, screening and relaxations of candidate slabs, 3 runs (at most 128 atoms): from 68 s (1 face) to 4.4 min (14 faces) on 16 vCPUs (AMD EPYC), summing to 7.3 min.", "r²SCAN+rVV10 relaxation in a fixed cell, 6 runs (cell with vacuum): from 12 s (20 atoms, 16 k-points, 5 steps) to 2.1 min (60 atoms, 8 k-points, 8 steps) on 16 vCPUs (AMD EPYC), summing to 6.3 min.", "r²SCAN+rVV10 single point, 9 runs: from 10 s (20 atoms, 25 k-points, cell with vacuum) to 49 s (50 atoms, 15 k-points, cell with vacuum) on 16 vCPUs, summing to 3.8 min.", "r²SCAN+rVV10 single point, 3 runs: from 11 s (10 atoms, 5×5×5 k-mesh) to 28 s (10 atoms, 135 k-points) on 4 vCPUs (AMD EPYC), summing to 56 s.", "r²SCAN+rVV10 single point with band energies, 3 runs (cell with vacuum): from 18 s (30 atoms, 25 k-points, bands at 8 k-points) to 1.7 min (60 atoms, 10 k-points, bands at 17 k-points) on 16 vCPUs (AMD EPYC), summing to 3.0 min.", "r²SCAN+rVV10 single point with band energies, 2 runs (10 atoms, bands at 1 k-point): 9 s (4×4×4 k-mesh) and 10 s (81 k-points) on 4 vCPUs (AMD EPYC).", "HSE06 single point with band energies (10 atoms, 4×4×4 k-mesh, bands at 2 k-points): 38 s on 16 vCPUs (AMD EPYC).", "HSE06 single point, 2 runs (cell with vacuum): 3.1 min (20 atoms, 9 k-points) and 77 min (30 atoms, 6 k-points) on 16 vCPUs (AMD EPYC).", "HSE06 single point (40 atoms, 3 k-points, cell with vacuum): 14 min on 32 vCPUs (AMD EPYC).", "Together these used 35 vCPU-hours.", "These runs were for 3 cuts of its faces together."]}}